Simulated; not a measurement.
{"formula": "Zr5CuBi3", "space_group": "P6_3/mcm", "property": "surface energy and work function", "of": {"face": "(0 0 0 1)", "terminations": ["Zr3Bi3, with Zr2Cu at 1.48 Å beneath it as cut", "Zr2Cu, with Zr3Bi3 at 1.48 Å beneath it as cut"]}, "method": {"name": "r²SCAN on a slab", "program": "dft", "known_error": "In our r²SCAN tests, work functions were 0.2 eV too low on average and up to 0.7 (37 faces of 16 crystals), and five elements' mean surface energies within 21% of measurement; compounds' are untested."}, "notes": ["The surface stress is rough: in our test on one face of a metal, it went from 0.8 to 1.9 N/m with the mesh and the thickness.", "The cut breaks 21.0 Zr–Zr (2.95 to 3.72 Å), 18.0 Zr–Bi (3.10 to 3.16 Å), 4.5 Zr–Cu (2.70 Å) and 1.5 Cu–Cu (2.95 Å) bonds per nm², for the two new faces together.", "The slab's two sides differ, so its energy and stress are their means, and any pair of numbers is in the order of the terminations.", "The slab is bare and stoichiometric. A learned potential (PET-OMat) chose its cut and starting positions, from which r²SCAN relaxed it, with its middle held. A reconstruction may have been missed, and no other thickness was tried.", "The values leave out spin–orbit coupling."], "structure": {"cell": {"a": 8.778, "c": 5.907}, "sites": [["Zr", "4d", "1/3", "2/3", 0], ["Zr", "6g", 0.2582, 0, 0.25], ["Cu", "2b", 0, 0, 0], ["Bi", "6g", 0.6137, 0, 0.25]], "relaxed_in": "r²SCAN", "starting_structure": "a measured one from the Crystallography Open Database", "slab": {"atoms": 36, "thickness_A": 11.8, "surface_cell": {"a": 8.78, "b": 8.78, "gamma": 120.0}}}, "values": {"mean_surface_energy_J_per_m2": 1.32, "work_function_eV": [3.73, 3.17], "mean_tensile_surface_stress_averaged_over_directions_N_per_m": 1.4, "outer_atoms_move_out_from_slab_middle_A": [{"Zr": -0.25, "Bi": 0.16}, {"Zr": -0.16, "Cu": -0.4}]}, "ground_state": {"method": "r²SCAN", "program": "dft", "energy_above_hull_meV_per_atom": 0, "magnetic_order": "none"}, "notes_on_the_results": {"notes": ["Another cut of this face gives 1.29 J/m².", "Another cut of this face gives 1.3 J/m², as the mean of its two sides."]}, "run_times": {"this_property": ["The learned potential PET-OMat, first guess at the structure, which DFT may not use (18 atoms): 12 s on 4 vCPUs (AMD EPYC).", "The learned potential PET-OMat, screening and relaxations of candidate slabs, 4 runs: from 44 s (at most 112 atoms, 1 face) to 3.1 min (at most 112 atoms, 11 faces) on 16 vCPUs, summing to 6.0 min.", "r²SCAN relaxation in a fixed cell, 6 runs (cell with vacuum): from 44 s (36 atoms, 35 k-points, 4 steps) to 3.4 min (72 atoms, 15 k-points, 6 steps) on 16 vCPUs (AMD EPYC), summing to 7.8 min.", "r²SCAN single point, 10 runs: from 17 s (18 atoms, 539 k-points) to 2.7 min (72 atoms, 28 k-points, cell with vacuum) on 16 vCPUs (AMD EPYC), summing to 12 min.", "Together these used 6.8 vCPU-hours.", "These runs were for 6 cuts of its faces together."]}}